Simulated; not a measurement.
{"material": "amorphous SiO₂/largely crystalline HfO₂ with an oxide layer of 50% Ta and 50% Y, at 3.6×10¹⁴ cations/cm²", "family": "thinner and thicker dipole layers between amorphous silica and largely crystalline hafnia", "design": {"dopant": "Y", "codopant": "Ta", "share": 50, "cations": 4}, "added_cations_1e14_per_cm2": {"Ta": 1.81, "Y": 1.81}, "method": "Learned potentials made this structure. NEP89 quenched the two films, and PET-MAD relaxed them, and then, with every mass set to 25 u, melted the middle of the stack at 5000 K, held it at 3200 K for 4.5 ps, cooled it to 1400 K in 9 ps and then to 100 K, and relaxed it. r²SCAN at 500 eV (PAW, Γ point, dipole correction) then relaxed it for up to 12 steps, towards 0.12 eV/Å. Atoms tagged 0 stayed where the potentials put them, and those tagged 2 moved as one body. The undoped stacks' and crystalline oxides' values were calculated beforehand in the DFT code, with the same PAW files. A threshold shift is the vacuum step of a blank, which is the same stack with a layer of HfO₂, less this stack's. The blank's layer has as many cations as this one. What HSE06 adds to the blank is taken from a blank with eight. No cell was tested for whether bonds still join the silica to the hafnia.", "check_against_measurements": "At this dose the method failed its check. With La, Al and Y, mean shifts from the blank were 0.165 V off, where predicting no shift gives 0.166, though the three came out in the measured order. From the stack with no layer, which wasn't the check's zero, they were 0.05 V off. The measured values were interpolated or scaled from other doses, and the other elements and quantities are unchecked at this one. Measured with Ta alone, in other stacks: about +0.1 V from a cap of unknown dose (Sato et al., VLSI Symposium 2008). Measured with Y alone, in other stacks: −0.14 V for 0.1 nm of its oxide, and −0.22 V for 0.7 nm (Zheng et al., IEEE Transactions on Electron Devices, 2022).", "limits": "There is no silicon channel, gate metal or fixed charge, and the layer was put at the interface by hand. The potentials have no explicit long-range electrostatics. PET-MAD's energies favour large dipoles more than r²SCAN's do, so it probably exaggerates differences between layers. The slab's free faces can set its gap. The melt's height is fixed by an assumed volume for each oxide, which the added thickness mostly repeats.", "note": "This is one small glass. Its step scatters from glass to glass by 0.6 to 1.2 V, depending on the layer, so only the mean of many is a prediction. A state's shares are as the DFT code divides it among the atoms, and another division would give other shares.", "zero_of_the_shifts": "The blank only adds HfO₂ to HfO₂, which should shift nothing, yet its vacuum step lies 0.21 ± 0.05 V from that of the stack with no layer, for an unknown cause. So the zero of these shifts is unsure by about that much, and those from the blank were mostly more negative than the measured ones. This layer's mean shift is negative from the blank and positive from the stack with no layer, so the calculation doesn't show which way it moves a threshold.", "threshold_shift_of_all_cells_V": {"mean": -0.13, "standard_error": 0.082, "cells": 127, "mean_from_the_stack_with_no_layer": 0.084}, "r2SCAN": {"vacuum_step_hafnia_less_silica_eV": -0.862, "slab_gap_eV": 4.194, "highest_filled_state_shares": {"O": 0.94, "Si": 0.0, "Hf": 0.05, "Y": 0.01, "Ta": 0.0}, "lowest_empty_state_shares": {"O": 0.37, "Si": 0.01, "Hf": 0.13, "Y": 0.01, "Ta": 0.49}, "threshold_shift_V": -0.552, "largest_force_left_eV_per_angstrom": 0.085, "dopants": {"Ta": {"effective_coordination_number": 4.28, "oxygen_bond_angstrom": 1.891, "share_of_its_oxygens_on_Si": 0.12, "share_of_its_oxygens_on_Hf": 0.5}, "Y": {"effective_coordination_number": 4.38, "oxygen_bond_angstrom": 2.246, "share_of_its_oxygens_on_Si": 0.2, "share_of_its_oxygens_on_Hf": 0.7}}, "Si_O_Si_bridges": 46, "oxygens_on_one_Si": 4, "O_O_bonds": 0}, "structure_from_the_learned_potentials": {"cell_angstrom": [10.5, 10.5, 28.0], "elements": "O O O O O Si Si Si Si O Si Si O O O O O O O O Si Si O O Si Si O O O O Si O O Si Si O O Si O O Si Si Si Si O Si O O O O O O Si Si O O O Si O O O O O Si O O O O O Si O O Hf O Hf Hf Hf Hf O O O O O O O O O O O Hf O O O O O O O O O O O O O O Hf Hf Hf O O O O O Hf Hf Hf O O O O O Hf Hf Hf Hf Hf Hf O Hf O Hf Hf O O O O O Hf Hf O O Hf O O O Y Ta O O Y O O O O O Ta O", "tags": "011010011110010011100101011000111100001111111011100001110000000000111001221111211121211221222121121212211212212121211212122122221122111121222112111111111111", "positions_angstrom": [[1.5, 6.109, 8.63], [9.798, 2.018, 11.914], [0.71, 10.148, 11.494], [9.453, 1.032, 5.303], [10.451, 7.535, 12.074], [4.208, 8.184, 6.308], [9.647, 2.476, 6.098], [9.434, 6.413, 11.53], [1.004, 8.564, 11.342], [3.904, 9.34, 10.531], [7.404, 4.133, 9.596], [3.072, 6.487, 8.496], [7.533, 4.379, 7.999], [9.719, 4.912, 12.219], [8.498, 3.562, 5.684], [2.8, 2.696, 7.622], [2.134, 1.434, 9.881], [1.13, 3.575, 10.968], [5.251, 7.361, 11.769], [9.347, 2.106, 7.661], [7.524, 4.675, 6.412], [10.035, 3.527, 11.289], [7.769, 8.031, 7.741], [3.87, 3.074, 10.677], [6.704, 9.218, 7.771], [0.239, 7.027, 8.949], [7.948, 6.882, 11.965], [3.265, 4.152, 5.537], [8.193, 6.123, 6.028], [9.105, 8.671, 5.501], [2.387, 2.478, 11.132], [5.65, 2.904, 12.559], [9.239, 0.507, 9.822], [5.331, 2.445, 11.05], [9.963, 10.041, 5.814], [0.976, 9.902, 5.295], [5.645, 8.907, 6.586], [2.952, 1.328, 8.486], [5.482, 0.819, 11.08], [2.515, 1.91, 12.607], [6.454, 6.256, 11.762], [3.841, 7.838, 11.092], [9.782, 0.457, 11.357], [5.654, 3.981, 13.772], [9.641, 6.318, 9.922], [2.338, 2.895, 6.065], [8.887, 10.047, 12.345], [3.611, 6.687, 9.996], [6.668, 5.376, 10.403], [3.351, 7.867, 7.661], [0.69, 3.065, 5.933], [9.98, 10.101, 7.436], [4.397, 5.188, 6.176], [5.026, 10.301, 9.913], [6.05, 9.236, 9.258], [6.215, 5.395, 13.129], [5.934, 4.643, 5.972], [2.359, 10.478, 5.91], [3.961, 5.355, 7.744], [3.424, 9.337, 5.488], [2.252, 0.192, 7.542], [2.692, 1.472, 5.315], [4.458, 0.77, 8.75], [8.807, 7.499, 6.634], [10.143, 7.243, 7.498], [4.354, 6.725, 5.561], [0.828, 8.309, 9.742], [8.892, 3.724, 10.144], [6.415, 2.902, 9.932], [9.003, 0.622, 8.218], [7.481, 0.161, 7.788], [2.436, 8.029, 11.941], [3.97, 5.124, 22.277], [5.12, 3.373, 22.701], [8.062, 8.551, 18.469], [0.502, 3.371, 16.87], [2.359, 5.216, 15.046], [0.1, 0.004, 17.45], [10.37, 3.383, 22.705], [1.529, 10.371, 18.953], [1.549, 3.422, 15.027], [4.232, 3.207, 18.604], [2.678, 3.381, 22.652], [7.458, 0.33, 14.381], [5.441, 5.124, 20.888], [1.662, 3.3, 18.867], [9.152, 10.324, 18.808], [5.44, 8.626, 20.885], [10.367, 10.382, 22.7], [5.677, 0.017, 17.272], [7.925, 10.38, 22.651], [7.967, 8.63, 20.694], [5.441, 1.628, 20.882], [6.771, 8.942, 16.958], [2.675, 10.378, 22.648], [9.76, 1.985, 17.709], [9.639, 0.435, 15.574], [2.719, 1.633, 20.693], [1.629, 1.476, 16.811], [2.718, 8.632, 20.688], [8.427, 7.894, 14.512], [5.117, 10.377, 22.698], [5.115, 6.875, 22.7], [10.039, 4.869, 17.812], [8.029, 5.354, 18.51], [1.306, 10.383, 21.175], [3.015, 1.56, 18.361], [7.968, 5.129, 20.696], [10.366, 6.879, 22.701], [7.734, 5.783, 16.632], [7.924, 6.883, 22.651], [2.975, 7.012, 14.366], [6.559, 3.377, 21.176], [8.06, 1.639, 18.69], [1.309, 3.383, 21.177], [4.065, 6.738, 18.492], [6.828, 6.912, 19.094], [7.97, 1.632, 20.694], [6.67, 0.056, 19.051], [7.927, 3.38, 22.652], [3.262, 4.865, 18.723], [3.968, 8.626, 22.274], [9.218, 8.63, 22.279], [0.267, 6.788, 17.448], [6.555, 6.876, 21.176], [9.221, 5.129, 22.28], [2.674, 6.882, 22.644], [3.973, 1.626, 22.276], [1.508, 6.955, 19.034], [8.108, 1.963, 15.328], [6.556, 10.378, 21.175], [0.19, 8.632, 20.889], [4.167, 4.095, 14.455], [7.26, 3.464, 19.002], [9.297, 6.961, 18.835], [4.081, 10.101, 18.463], [9.222, 1.632, 22.28], [3.029, 8.365, 18.644], [0.191, 1.635, 20.889], [2.719, 5.126, 20.691], [1.304, 6.88, 21.172], [3.167, 10.02, 14.628], [2.248, 5.105, 16.986], [0.19, 5.131, 20.887], [2.99, 1.768, 14.747], [8.944, 9.599, 14.22], [0.447, 6.121, 15.407], [9.454, 3.468, 15.468], [8.653, 5.574, 14.841], [7.054, 1.526, 16.93], [9.837, 8.604, 17.094], [4.236, 1.34, 16.596], [6.888, 3.513, 14.709], [0.455, 9.125, 14.229], [2.1, 8.591, 14.88], [1.971, 8.412, 16.794]]}, "structure_after_r2SCAN": {"cell_angstrom": [10.5, 10.5, 28.0], "elements": "O O O O O Si Si Si Si O Si Si O O O O O O O O Si Si O O Si Si O O O O Si O O Si Si O O Si O O Si Si Si Si O Si O O O O O O Si Si O O O Si O O O O O Si O O O O O Si O O Hf O Hf Hf Hf Hf O O O O O O O O O O O Hf O O O O O O O O O O O O O O Hf Hf Hf O O O O O Hf Hf Hf O O O O O Hf Hf Hf Hf Hf Hf O Hf O Hf Hf O O O O O Hf Hf O O Hf O O O Y Ta O O Y O O O O O Ta O", "tags": "011010011110010011100101011000111100001111111011100001110000000000111001221111211121211221222121121212211212212121211212122122221122111121222112111111111111", "positions_angstrom": [[1.5, 6.109, 8.63], [9.82, 2.048, 11.884], [0.707, 10.172, 11.467], [9.453, 1.032, 5.303], [10.476, 7.543, 12.06], [4.208, 8.184, 6.308], [9.647, 2.476, 6.098], [9.452, 6.432, 11.517], [1.004, 8.589, 11.326], [3.904, 9.371, 10.52], [7.394, 4.159, 9.594], [3.072, 6.487, 8.496], [7.533, 4.379, 7.999], [9.728, 4.931, 12.191], [8.498, 3.562, 5.684], [2.8, 2.696, 7.622], [2.12, 1.437, 9.869], [1.115, 3.615, 10.88], [5.273, 7.417, 11.726], [9.347, 2.106, 7.661], [7.524, 4.675, 6.412], [10.036, 3.554, 11.256], [7.769, 8.031, 7.741], [3.85, 3.093, 10.614], [6.704, 9.218, 7.771], [0.245, 7.037, 8.947], [7.973, 6.914, 11.964], [3.265, 4.152, 5.537], [8.193, 6.123, 6.028], [9.105, 8.671, 5.501], [2.366, 2.52, 11.087], [5.58, 2.984, 12.534], [9.228, 0.518, 9.816], [5.303, 2.481, 11.034], [9.963, 10.041, 5.814], [0.976, 9.902, 5.295], [5.645, 8.907, 6.586], [2.952, 1.328, 8.486], [5.486, 0.855, 11.073], [2.474, 2.012, 12.58], [6.472, 6.315, 11.73], [3.844, 7.87, 11.076], [9.782, 0.483, 11.346], [5.609, 4.073, 13.738], [9.639, 6.337, 9.91], [2.338, 2.895, 6.065], [8.873, 10.093, 12.331], [3.612, 6.704, 9.993], [6.686, 5.429, 10.376], [3.351, 7.867, 7.661], [0.69, 3.065, 5.933], [9.98, 10.101, 7.436], [4.397, 5.188, 6.176], [5.038, 10.321, 9.917], [6.056, 9.245, 9.262], [6.225, 5.461, 13.091], [5.934, 4.643, 5.972], [2.359, 10.478, 5.91], [3.961, 5.355, 7.744], [3.424, 9.337, 5.488], [2.252, 0.192, 7.542], [2.692, 1.472, 5.315], [4.458, 0.77, 8.75], [8.807, 7.499, 6.634], [10.143, 7.243, 7.498], [4.354, 6.725, 5.561], [0.833, 8.325, 9.725], [8.877, 3.742, 10.132], [6.396, 2.942, 9.93], [9.003, 0.622, 8.218], [7.481, 0.161, 7.788], [2.441, 8.064, 11.922], [3.913, 5.368, 22.223], [5.063, 3.617, 22.648], [8.009, 8.79, 18.424], [0.443, 3.599, 16.798], [2.306, 5.426, 14.982], [0.048, 0.238, 17.421], [10.313, 3.627, 22.652], [1.473, 10.608, 18.91], [1.51, 3.63, 14.976], [4.152, 3.473, 18.575], [2.621, 3.625, 22.599], [7.463, 0.492, 14.345], [5.383, 5.369, 20.834], [1.584, 3.55, 18.807], [9.099, 10.573, 18.765], [5.382, 8.87, 20.831], [10.309, 10.626, 22.647], [5.616, 0.237, 17.222], [7.867, 10.624, 22.597], [7.909, 8.874, 20.64], [5.384, 1.872, 20.829], [6.744, 9.188, 16.901], [2.618, 10.622, 22.594], [9.661, 2.222, 17.601], [9.662, 0.623, 15.509], [2.662, 1.877, 20.639], [1.574, 1.714, 16.779], [2.66, 8.876, 20.635], [8.38, 8.031, 14.514], [5.06, 10.621, 22.644], [5.058, 7.119, 22.646], [9.954, 5.109, 17.702], [7.952, 5.578, 18.439], [1.248, 10.627, 21.121], [2.962, 1.817, 18.325], [7.911, 5.373, 20.642], [10.309, 7.123, 22.648], [7.565, 5.885, 16.563], [7.866, 7.127, 22.597], [3.011, 7.213, 14.379], [6.502, 3.621, 21.122], [7.99, 1.872, 18.637], [1.251, 3.627, 21.123], [4.003, 6.994, 18.45], [6.782, 7.158, 19.032], [7.913, 1.876, 20.641], [6.598, 0.298, 18.996], [7.87, 3.624, 22.599], [3.181, 5.132, 18.67], [3.911, 8.87, 22.22], [9.161, 8.874, 22.225], [0.219, 7.023, 17.377], [6.497, 7.12, 21.123], [9.164, 5.373, 22.226], [2.617, 7.126, 22.59], [3.916, 1.87, 22.223], [1.448, 7.177, 18.974], [8.114, 2.117, 15.306], [6.499, 10.622, 21.122], [0.132, 8.876, 20.835], [4.122, 4.252, 14.39], [7.198, 3.693, 18.957], [9.234, 7.186, 18.732], [4.019, 10.338, 18.416], [9.165, 1.876, 22.226], [2.969, 8.614, 18.602], [0.134, 1.879, 20.836], [2.662, 5.371, 20.637], [1.246, 7.125, 21.119], [3.14, 10.207, 14.636], [2.193, 5.343, 16.915], [0.132, 5.375, 20.833], [2.932, 1.957, 14.734], [8.926, 9.725, 14.224], [0.41, 6.336, 15.33], [9.422, 3.668, 15.366], [8.554, 5.725, 14.809], [7.002, 1.722, 16.876], [9.787, 8.852, 17.035], [4.183, 1.593, 16.571], [6.833, 3.596, 14.671], [0.428, 9.259, 14.162], [2.08, 8.77, 14.846], [1.912, 8.642, 16.755]]}, "run_times": ["melt and quench of 2 cells with the learned potential PET-MAD, 64 runs (156 atoms): 2,221 to 5,518 s each on 4 vCPUs (AMD EPYC, Intel Xeon).", "r²SCAN relaxation, 127 runs (156 atoms): 96 to 543 s each on 16 vCPUs (AMD EPYC, Intel Xeon).", "HSE06 single point, 4 runs (156 atoms): 345 to 803 s each on 16 vCPUs (AMD EPYC, Intel Xeon)."]}